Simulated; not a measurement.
{"formula": "Pd4AgAu3", "space_group": "P2/m", "property": "optical response and colour of a metal", "method": {"name": "r²SCAN", "program": "dft", "known_error": "In our tests on 21 metals, its reflectance near 633 nm missed the measured one by 4 percentage points in the median, but by 19 to 28 in copper, TiN and AuAl₂, and in an earlier test by 38 in VN."}, "notes": ["The spectrum is that of independent particles, without local fields or spin–orbit coupling. The free electrons' damping isn't calculated, but taken as 0.1 eV. The transitions between bands are smeared by 0.1 eV, and their lifetimes, which would smooth peaks and dips, are left out.", "A reflectance is a flat surface's at normal incidence, and the colour is that of its mirror reflection in daylight. They and ε are means over polarisations. The film is free-standing and has that mean ε, and the sunlight is AM1.5G. The sphere is far smaller than the wavelength, and a value for a range is a mean over photon energy.", "r²SCAN puts the filled d bands of Au too high, so any transitions from them begin too low, in a true metal by some tenths of an eV.", "The lowest plasmon is taken as the first energy at which ε₁ rises through zero with an ε₂ under 2, or under 5 if that zero is sharp. The strongest peak of energy loss can lie far higher. Over 8 eV ε₁ often grazes zero, so the plasmon can be many eV wide, and another zero could have counted. Its energy hasn't been tested against measurement."], "values": {"unscreened_plasma_energy_of_free_electrons_eV": 5.37, "least_unscreened_plasma_energy_over_polarisations_eV": 5.06, "polarisation_of_plasmon_and_onset": "in the direction in which the crystal conducts best", "lowest_plasmon_eV": 23.24, "interband_onset_eV": null, "reflectance_percent": {"450 nm": 55, "550 nm": 61, "633 nm": 64, "650 nm": 64}, "permittivity_at_633_nm": {"ε1": -9.2, "ε2": 18}, "interband_ε2": {"0.5 eV": 69, "0.75 eV": 49, "1 eV": 36, "1.25 eV": 28, "1.5 eV": 24, "2 eV": 17, "3 eV": 10, "5 eV": 4.9}, "plasmonic_quality_−ε1/ε2_at_633_nm": 0.52, "colour_CIELAB": {"L*": 82, "a*": 0, "b*": 5, "C*": 5}, "sunlight_absorbed_by_an_opaque_piece_percent": 33, "daylight_through_a_10_nm_film_percent": 27, "width_of_hyperbolic_range_eV": 0.0, "absorption_of_a_small_sphere_in_water_um2_per_um3": {"400 to 700 nm": 19, "700 to 1350 nm": 4.5}, "mean_interband_ε2_from_800_to_2500_nm": 39}, "structure": {"cell": {"a": 5.671, "b": 2.838, "c": 8.499, "beta": 109.24}, "sites": [["Pd", "2m", 0.2567, 0, 0.498], ["Pd", "2n", 0.3789, 0.5, 0.253], ["Ag", "1a", 0, 0, 0], ["Au", "1d", 0.5, 0, 0], ["Au", "2n", 0.1188, 0.5, 0.7408]], "relaxed_in": "r²SCAN", "starting_structure": "a calculated one from the Alexandria database"}, "ground_state": {"method": "r²SCAN", "program": "dft", "energy_above_hull_meV_per_atom": 28, "magnetic_order": "none"}, "notes_on_the_results": {"notes": ["The free electrons' plasma energy is 5.37 eV (5.7 along b, 5.3 perpendicular to the bc plane and 5.1 along c). The plasmon is given for light polarised in the direction in which the crystal conducts best. That polarisation's ε₁ first rises through zero at 6.90 eV, but with an ε₂ of 3.4 that is too damped to count as a plasmon. With such a loss a zero counts only if its width is under a fifth of its energy, and this one's width is more than that energy. The lowest zero that is sharp, or has little loss, is the plasmon at 23.24 eV.", "For light polarised in the direction in which the crystal conducts best, the ε₂ of the transitions between bands is already over 1 at 0.3 eV, the lowest energy that is looked at, so no onset is given. A clear window, in which it stays under 1 just above the plasmon, is looked for only where the plasmon lies under 5 eV.", "The absorption of a small sphere of it in water has no strong, clear peak between 0.5 and 5 eV, but rises to 91 μm² per μm³ by 5 eV. The sphere's plasmon needs ε₁ near −3.5 and a small ε₂.", "From 6.22 eV to 6.90 eV, ε₁ is negative for one polarisation and positive for another. But to count as hyperbolic it has to be larger in size than ε₂ in both, and no such range is 0.05 eV wide. Within that stretch it comes nearest at 6.55 eV, where ε is −0.24 + 3.7i along b and 0.24 + 3.6i at 31° from a."]}, "run_times": {"this_property": ["r²SCAN single point with independent-particle optics (8 atoms, 480 k-points, 137 bands, k·p interpolation between the k-points): 4.5 min on 4 vCPUs (AMD EPYC)."]}}